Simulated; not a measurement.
{"title": "K dissolved in TaC", "series": ["Guests in TaC, on the Ta site", "K in conducting carbides, on a metal's site"], "method": "Plane-wave PAW DFT in our DFT code, in a neutral periodic cell of the ideal crystal, of fixed size, at 0 K, with no zero-point energy or spin–orbit coupling. The learned potential PET-OMat-S 1.0 proposed starting structures, and gives none of the values. r²SCAN relaxed them with quicker settings: a 2×2×2 k-mesh, a smearing of 0.2 eV, coarser grids, larger cores for a host's late metals, and plane waves that fade out around 390 eV. r²SCAN's energies are single points at those structures, on a 5×5×5 mesh (interpolated from a coarser one) with that cutoff at 390 eV and a search for lower electronic and magnetic states, and are extrapolated from a smearing of 0.1 eV to none. PBEsol, RPBE and optB86b-vdW gave single points on the coarse mesh, with spin only where r²SCAN has moments and with those structures stretched to each one's own lattice, and take r²SCAN's correction for the mesh. Tantalum has 13 valence electrons.", "definitions": "A solution energy is that of putting one guest atom in the crystal, and is positive where that costs energy. The guest comes from body-centred cubic K. A removed host atom goes to a reservoir at either of two limits. Each is where the host meets that pure element (body-centred cubic Ta; diamond) or, if that comes first, where the other element's vacancies cost nothing. Each method has its own limits, which are named as in r²SCAN. These are outer bounds, which ignore antisites, the host's other compounds and any that the guest would form. A relaxation volume is by how much the defect would swell a free crystal, from the cell's pressure. The strain energy is roughly what that swelling would take off the solution energy, and hasn't been taken off. A route's highest saddle includes the making of any vacancy, and so is its activation energy in equilibrium, along its easiest direction. Routes and sites that aren't listed aren't compared, and may be lower.", "known_errors": "These solution energies haven't been checked against measurements. In compounds, activation energies were on average 51% off the measured ones, and 9 of 10 were too high. That misses our mark for the values. In tests, a final mesh 1.6 times as dense moved 9 solution energies by 0.03 eV on average (0.9% of their size, and 0.06 eV at most). Cells of twice the size moved 15 solution energies by 0.05 eV on average (1.4% of their size, and 0.19 eV at most). VASP in our DFT code's place moved 9 solution energies by 0.01 eV on average (0.3% of their size, and 0.03 eV at most).", "host": {"name": "TaC", "structure": "rock salt", "space_group": "Fm-3m (225)", "r²SCAN lattice constants, Å": [4.462, 4.462, 4.462], "r²SCAN bulk modulus, GPa": 336, "supercell": "128 sites, at least 12.62 Å from their images", "formation energy, eV per atom": {"r²SCAN": -0.74, "PBEsol": -0.68, "RPBE": -0.65, "optB86b-vdW": -0.7}, "r²SCAN mean Bader charges, e": {"Ta": 2.01, "C": -2.01}, "r²SCAN chemical potentials, in eV from the pure elements'": {"Ta-rich (where C vacancies cost nothing)": {"Ta": -0.85, "C": -0.63}, "C-rich": {"Ta": -1.48, "C": 0.0}}}, "sites": {"on the Ta site": {"solution energy, eV": {"against pure Ta": {"r²SCAN": 6.6, "PBEsol": 6.87, "RPBE": 6.85, "optB86b-vdW": 6.48}, "Ta-rich (where C vacancies cost nothing)": {"r²SCAN": 5.75, "PBEsol": 5.93, "RPBE": 5.96, "optB86b-vdW": 5.68}, "C-rich": {"r²SCAN": 5.12, "PBEsol": 5.5, "RPBE": 5.55, "optB86b-vdW": 5.09}}, "agreement": "r²SCAN, PBEsol, RPBE and optB86b-vdW put its value against pure Ta from 6.48 to 6.87 eV, a spread of 6% of r²SCAN's value.", "in r²SCAN": {"guest's nearest atoms' distances, Å": {"C": [2.39, 2.39, 2.39, 2.39, 2.39, 2.39]}, "guest's Bader charge, e": 0.56, "guest's Bader volume, Å³": 11.2, "guest's moment, μB": 0.0, "relaxation volume, Å³": 7.8, "those distances in the perfect crystal, Å": {"C": [2.23, 2.23, 2.23, 2.23, 2.23, 2.23]}, "guest's distance from the site, Å": 0.0, "largest move of a host atom, Å": 0.16, "strain energy of the fixed cell, eV": 0.04, "atoms around the guest (x y z from it, Å)": "C 0.00 -2.39 0.00; C 0.00 0.00 2.39; C 0.00 0.00 -2.39; C -2.39 0.00 0.00; C 0.00 2.39 0.00; C 2.39 0.00 0.00; Ta 0.00 2.23 2.23; Ta 2.23 0.00 2.23; Ta 0.00 -2.23 -2.23; Ta 2.23 2.23 0.00; Ta -2.23 0.00 -2.23; Ta -2.23 -2.23 0.00; Ta 0.00 2.23 -2.23; Ta 2.23 -2.23 0.00; Ta 2.23 0.00 -2.23; Ta -2.23 0.00 2.23; Ta -2.23 2.23 0.00; Ta 0.00 -2.23 2.23"}}}, "compared": {"Ta-rich (where C vacancies cost nothing)": {"each route's highest saddle over the guest on its lowest site, eV": {"by Ta vacancies": {"r²SCAN": 7.98, "PBEsol": 8.91, "RPBE": 7.66, "optB86b-vdW": 8.55}}}, "C-rich": {"each route's highest saddle over the guest on its lowest site, eV": {"by Ta vacancies": {"r²SCAN": 7.35, "PBEsol": 8.48, "RPBE": 7.25, "optB86b-vdW": 7.95}}}}, "run_times": ["r²SCAN relaxation of the perfect supercell, in our DFT code (128 atoms): 65 s on 16 vCPUs (AMD EPYC).", "r²SCAN single points at the full cutoff, on the fine mesh with a search for lower electronic states, and on the coarse mesh, in our DFT code (128 atoms): 639 s on 16 vCPUs (AMD EPYC).", "single points in PBEsol, RPBE, optB86b-vdW, in our DFT code (128 atoms): 100 s on 8 vCPUs (AMD EPYC).", "relaxations of a reference crystal or molecule in each functional, in our DFT code, 8 runs (1 to 8 atoms): 4 to 15 s each on 8 vCPUs (AMD EPYC).", "a search for single sites' forms with the learned potential PET-OMat-S 1.0, which only proposes structures (128 atoms): 68 s on 4 vCPUs (AMD EPYC).", "r²SCAN relaxations of one site, in our DFT code (128 atoms): 115 s on 8 vCPUs (Intel Xeon 6975P-C).", "r²SCAN single points at the full cutoff, on the fine mesh with a search for lower electronic states, and on the coarse mesh, in our DFT code (128 atoms): 27 s on one H100.", "single points in PBEsol, RPBE, optB86b-vdW, in our DFT code (128 atoms): 11 s on one H100."]}